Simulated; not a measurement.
{"formula": "Mg2InPN4", "space_group": "Pmn2_1", "property": "point defect", "of": {"defect": "In on Mg's site"}, "method": {"name": "HSE06 supercell at one k-point, with the atoms held where r²SCAN left them after a search in PBEsol, and corrected for its size", "program": "VASP 6.6.1, with our DFT code for the band gap and the permittivities, and pydefect 0.10.1 for the correction"}, "notes": ["Charges from +1 to −1 were calculated, in a supercell of 64 atoms whose images lie 10.0 Å apart. There, at one mean-value k-point, away from Γ, VASP relaxed eleven defect structures with PBEsol, and then, with r²SCAN, the best at each charge that the defect held. A relaxation stops, often at its first step in the second functional, once it is predicted to gain under 4 meV more in the first or 8 meV in the second, and that gain is counted. One that runs out of steps may have up to 50 meV left. The size correction (after Kumagai and Oba) uses a static permittivity of 7.8 to 9.9 by axis.", "Only the nearest neighbours are listed, so longer bonds may be left out.", "The remaining notes are on the crystal's structure and ground state.", "The gap in r²SCAN is typically 20 to 30% too narrow, by our tests."], "caution": "Some of these results are doubtful; see the notes after them.", "values": {"host_band_gap_eV": 3.22, "stable_charges": [1, 0], "transition_levels": [{"charges": "+1/0", "above_valence_band_eV": 3.17, "below_conduction_band_eV": 0.05, "kind": "shallow donor"}]}, "structure": {"cell": {"a": 6.433, "b": 5.662, "c": 5.23}, "sites": [["Mg", "4b", 0.2472, 0.169, 0], ["In", "2a", 0, 0.3522, 0.4981], ["P", "2a", 0, 0.676, 0.9925], ["N", "2a", 0, 0.3938, 0.0828], ["N", "2a", 0, 0.6898, 0.6775], ["N", "4b", 0.2078, 0.8188, 0.1046]], "relaxed_in": "r²SCAN", "starting_structure": "a calculated one from the Alexandria database"}, "ground_state": {"method": "r²SCAN", "program": "our DFT code", "energy_above_hull_meV_per_atom": 8, "magnetic_order": "none"}, "notes_on_the_results": {"notes": ["VASP then ran HSE06 on three of the defect's structures and on the perfect cell, with the atoms held. Those are the states that were stable in r²SCAN or might become so, and the hybrid hasn't tested any other charge. The valence-band top is the perfect cell's highest level, moved by r²SCAN's step from its k-point to the true top, and the gap of 3.2 eV is HSE06's by our DFT code.", "As the Fermi level rises through the gap, the defect's charge goes from +1 to 0. (+1/0) is shallow: no deeper state of its electron was found, and a hydrogen-like model with a calculated band mass of 0.3 free-electron masses binds it by roughly 0.049 eV. No negative state was found to be stable in the gap (though the crossing (+1/−1) lies only 0.25 eV inside the conduction band).", "Counting from the valence-band top, the study from r²SCAN's energies, in the same gap, has (+1/0) shallow, about 0.049 eV from the conduction-band bottom by a hydrogen-like model.", "At a charge of +1, it has 4 N at 2.09 to 2.14 Å, where Mg had 4 N at 2.04 to 2.09 Å.", "In HSE06 some of the charge is in a band at a charge of 0, so that state is left out.", "At a charge of −1 the extra electrons spread widely from each of the search's usual starting structures that settled in PBEsol, whose conduction band lies too low. So four distorted starting structures were relaxed again at a k-point where that band lies 0.67 eV higher. The lowest structure that kept those electrons localised was relaxed in r²SCAN at the usual k-point, and kept them there too.", "These further numbers aren't settled. A state at a charge of 0 isn't counted, since some of the charge is in a band. If it is counted, then by HSE06's own states, at +1, 0 and −1, (+1/0) lies 0.22 eV inside the conduction band. The energy of so spread an electron depends on the cell. At its one k-point, the perfect crystal's lowest empty level lies 0.68 eV above the conduction-band bottom, and the electron gains up to 0.17 eV by exchange with itself.", "A shallow level's depth isn't the hybrid's own, since the model takes its mass and permittivity from the study in r²SCAN. HSE06 often makes so wide a gap too narrow, by a few tenths of an eV or, in the widest, by over 2 eV, so levels may lie further from one edge or both than is given, and one just inside the true gap may be missed."], "on_the_method": {"known_error": "This sort of defect wasn't checked systematically, but donors' levels deeper than 0.1 eV were 0.3 eV from measured ones on average, and anion vacancies' 0.5 eV."}}, "run_times": {"this_property": ["Our DFT code, r²SCAN single point (16 atoms, 48 k-points): 7 s on 4 vCPUs (Intel Xeon 6975P-C).", "Our DFT code, HSE06 single point with band energies (16 atoms, 54 k-points, bands at 2 k-points): 54 s on 16 vCPUs (AMD EPYC).", "Our DFT code, r²SCAN single point with band energies (16 atoms, 108 k-points, bands at 4 k-points): 18 s on 4 vCPUs (AMD EPYC).", "Our DFT code, r²SCAN DFPT Γ-point phonons, permittivity and Born charges with their ground state (16 atoms, 96 k-points, further k-points of its own for the field's response): 52 s on 16 vCPUs (AMD EPYC).", "pydefect, finite-size charge corrections, 14 runs: 2 to 3 s each on 4 vCPUs (AMD EPYC), summing to 35 s.", "Its runs, timed or not, include those on the perfect crystal, and the semilocal search for the defect's structures."]}}